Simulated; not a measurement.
{"formula": "Au8InSi2", "space_group": "C2/m", "property": "electric field gradients and quadrupole couplings", "method": {"name": "r²SCAN", "program": "dft", "known_error": "These runs use's own PAW data, which differ from the ground state's."}, "notes": ["The gradients are for atoms at rest. Vzz is the tensor's principal value of largest size. A coupling is the size of eQVzz/h, for the isotope's tabulated quadrupole moment Q (Stone, IAEA, INDC(NDS)-0833, 2021). A site's number counts its element's sites in the structure's order.", "Spin–orbit coupling is left out, which can move the gradients at and beside Au and In. In our tests it moved some heavy elements' by next to nothing, and Bi's in Bi₂Se₃ by over half."], "caution": "Some of these results are doubtful; see the notes after them.", "values": {"sites": {"Au1": {"Vzz_1e21_V_per_m2": 17.1, "asymmetry": 0.64, "Vzz_axis": "at 74° to its shortest bond (to Si)", "isotope": "197Au", "quadrupole_coupling_size_MHz": 227, "highest_NQR_line_MHz": 121}, "Au2": {"Vzz_1e21_V_per_m2": 18.2, "asymmetry": 0.15, "Vzz_axis": "at 51° to its shortest bond (to Si)", "isotope": "197Au", "quadrupole_coupling_size_MHz": 241, "highest_NQR_line_MHz": 121}, "Au3": {"Vzz_1e21_V_per_m2": 15.5, "asymmetry": 0.34, "Vzz_axis": "at 65° to its shortest bond (to Si)", "isotope": "197Au", "quadrupole_coupling_size_MHz": 205, "highest_NQR_line_MHz": 104}, "In": {"Vzz_1e21_V_per_m2": 20.4, "asymmetry": 0.08, "isotope": "115In", "quadrupole_coupling_size_MHz": 381, "highest_NQR_line_MHz": 63.4}, "Si": {"Vzz_1e21_V_per_m2": -2.3, "asymmetry": 0.98}}}, "structure": {"cell": {"a": 7.832, "b": 10.749, "c": 4.84, "beta": 94.77}, "sites": [["Au", "4g", 0, 0.2635, 0], ["Au", "4i", 0.3718, 0, 0.1946], ["Au", "8j", 0.1967, 0.1316, 0.6209], ["In", "2a", 0, 0, 0], ["Si", "4h", 0, 0.3202, 0.5]], "relaxed_in": "r²SCAN", "starting_structure": "a calculated one from the Alexandria database"}, "ground_state": {"method": "r²SCAN", "program": "dft", "energy_above_hull_meV_per_atom": 52, "magnetic_order": "none"}, "notes_on_the_results": {"notes": ["By Löwdin's projections in the DFT code, Au1's d orbitals hold 9.66 electrons, and dxy + dx²−y² − (dxz + dyz)/2 − dz² is −0.13, with z along the axis of Vzz; Au2's d orbitals hold 9.68 electrons, and dxy + dx²−y² − (dxz + dyz)/2 − dz² is 0.00, with z along the axis of Vzz; Au3's d orbitals hold 9.67 electrons, and dxy + dx²−y² − (dxz + dyz)/2 − dz² is −0.06, with z along the axis of Vzz. These counts move charge from anions to cations, so they compare only between sites with like neighbours, and to about 0.03 electron. A positive imbalance makes Vzz more positive, but uneven p orbitals, which aren't counted, often outweigh it.", "The gradient at Au1, Au2 and Au3 is less sure than the known error says. Those of linear gold(I) were 11 to 38% too small, and those of square-planar gold(III) up to 1.9 mm/s off, most of all where the measured one is near zero.", "At In and Si, a coarser mesh of k-points may change the gradient by up to a quarter, or by 0.04 × 10²¹ V/m² where it is small.", "Where the asymmetry is near 1, Vzz's sign and axis say little."]}, "run_times": {"this_property": ["r²SCAN single point with electric field gradients (11 atoms, 924 k-points): 54 s on 16 vCPUs (Intel Xeon).", "r²SCAN single point with electric field gradients on a coarser k-mesh as a check (11 atoms, 480 k-points): 55 s on 4 vCPUs (Intel Xeon).", "r²SCAN single point (11 atoms, 480 k-points): 17 s on 16 vCPUs (AMD EPYC).", "Together these used 23 vCPU-minutes."]}}